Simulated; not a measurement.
{"title": "AlF₃ leaving (*F)₂(*O)(*OH)₂AlF, on bare α-Al₂O₃(1-102) (after 3 HF)", "sort": "desorption of a product", "process": "chemical etching, by neutral molecules or atoms in a vacuum, with no ions, light or solvent", "equation": "(*F)₂(*O)(*OH)₂AlF → the surface without it + AlF₃(g)", "notation": "A star marks an atom that is bound to the rest of the solid, a dot a dangling bond, and (g) one molecule or atom in the gas.", "surface": "bare α-Al₂O₃(1-102). The surface had already been through *Al + *O + HF(g) → *Al–F + *O–H. Then came *AlF + *O + HF(g) → *AlF–F + *O–H. Then came *AlF₂ + *O + HF(g) → *AlF₂–F + *O–H. Each earlier step gave the lowest such product that a search found, whatever its barrier.", "series": [{"series": "A surface atom desorbs with its end groups (the earlier steps: 3 × HF on one cation; what leaves with it: F₃)", "what_changes": "the surface and its site", "here": "bare α-Al₂O₃(1-102); Al"}, {"series": "A surface atom desorbs with its end groups (the surface: bare α-Al₂O₃(1-102); the earlier steps: 3 × HX on one Al; what leaves with it: X₃; the atom: Al)", "what_changes": "the halogen X", "here": "F"}], "method": {"slab": "The slab was cut from the bulk crystal, with 3 layers of five planes, of which the lowest is held. Its back is bare and relaxed. For this record DFT relaxed all but the 50 held atoms of the slab's 156 (Al₆₀H₃O₉₀F₃), in a periodic cell of 10.80 by 11.29 Å at 87° (1.22 nm²) that is 25 Å high. The cell's sides and the held atoms' places were set beforehand, with our DFT code, another plane-wave PAW code.", "dft": "Plane-wave PAW DFT in VASP 6.6.1, with a cutoff of 500 eV, the Γ point alone, Gaussian smearing of 0.01 eV and a dipole correction. Each gas is one molecule in a box, at the same cutoff. The PAW datasets are VASP's Al, F_GW_new, H_GW and O_GW_new, whose projectors are applied in real space on slabs. Structures were converged on r²SCAN+rVV10's own forces, to 0.03 eV/Å unless a doubt says otherwise, by our optimiser, in which a learned potential only chooses the next point. Each energy is then a single point from a fresh start, with its total moment held at a whole number. Where a closed shell on a slab had orbitals that polarise easily, or a narrow gap, a start with opposed moments was tried too, and a triplet if that won, if the gap was narrow or, in r²SCAN+rVV10, if one atom had filled and empty levels close together. A molecule with a small gap was tried at other total moments. Other methods began from r²SCAN+rVV10's moments, and on a slab kept an open shell's total. The lowest state is given, and that search can miss a lower one. The values in HSE06-D3(BJ), rev-vdW-DF2 and RPBE are such single points on r²SCAN+rVV10's structures, and not those methods' own minima or saddles. RPBE has no dispersion term, so can put a state that dispersion binds, as it does a large adsorbed molecule, far too high. Short launches in RPBE start each run, seed its spins, and print the charges of r²SCAN+rVV10's orbitals, which they then hold still. Their energies and forces, of which VASP can warn, aren't used. HSE06's exact exchange is on VASP's coarser grid (PRECFOCK = Fast), which by an estimate puts about 1% of such cases off by 0.02 to 0.05 eV, or over 10% of a small value.", "search": "Paths were searched with the potential PET-MAD (PET-MAD-S 1.6, learned from r²SCAN without spin), with D3(BJ) added. From 1 choice of reacting atoms it relaxed 100 poses with the bonds half made, tried to climb from 8 of them to saddles, and drove the bonds from 10 other starts, and found 3 paths, repeats included. One of the lowest paths was then tried in DFT. Each saddle has a negative curvature in DFT, and was followed down on both sides. A lower path, or another reaction altogether, may exist. Beside those counts, a second search from 22 new starts, with another learned potential, offered DFT no further path. The lowest product was also sought by a second search, from new starts.", "zero_point_terms": "They are harmonic, from the vibrations of 11 atoms at and around the reacting bonds, with all the others held. DFT's are from central differences of 0.03 Å, which soften the turning of an X–H, so that a free H₂'s or HF's reads up to about 200i cm⁻¹. None is given for a value whose free molecule isn't wholly among those atoms."}, "known_errors": ["This sort of step hasn't been checked against measurements. Where 17 saddles from the same search were set against experiments, mostly for small molecules on silicon and metals, r²SCAN+rVV10's energy from the gas was off by 0.38 eV on average (70% of their mean size), and too low in 16. These checks, and any counts of repeated searches, are from calculations in our DFT code, another code. The quickest 26 of 28 steps that were searched afresh in both codes had the same sort of outcome, though in one a search found only a part of the path. Their r²SCAN+rVV10 barriers and other energies differed by a mean 0.018 eV (under 2%), and by at most 0.05 eV but for two reaction energies (0.13 and 0.28 eV), whose searches probably found different products. The other 2 weren't compared.", "In a random 44 steps with a whole barrier, a harder search from another seed moved that by a mean 0.04 eV (3%), and lowered no highest saddle by over 0.05 eV, but in two it found only a barrier 0.3 or 0.5 eV (5 or 48%) higher. Of eight with a partial or stray path, it lowered one by 1.05 eV (75% of those barriers' mean). Of 11 with no barrier, it gave a saddle in one. ", "Energies are electronic ones, extrapolated to no smearing, with no zero-point, thermal or entropy terms and no spin–orbit coupling. They hold for this slab and coverage, and the slab's size wasn't varied for this case.", "A surface that earlier steps prepared may not be in its lowest form. "], "doubts": ["Some of these results are doubtful; see the notes after them."], "reacting_bonds": {"mechanism_searched": "The reacting Al atom and its F₃ are drawn away from every atom that holds them. They may rest on others before they desorb.", "site_and_mechanism": "directly", "bonds_to_break": ["Al131–O129", "Al131–O141", "Al131–O146", "F153–Al134", "F155–Al116", "F155–Al140"]}, "outcome": "5 saddles were found on the path. The step's largest rise is from intermediate 4 to the products apart. The group first moves to another site (Al131–O144, Al131–O150, Al136–F151 and Al139–F155 formed), so the saddles are those of that move, and not of its leaving.", "values": [{"quantity": "barrier, for a move to another site"}, {"quantity": "reverse barrier, for a move to another site"}, {"quantity": "largest rise", "definition": "Each method's own largest rise from one state to a later one, between the reactants and the products, among the states that it calculated. In r²SCAN+rVV10 it's from intermediate 4 to the products apart.", "eV": {"r²SCAN+rVV10": 4.37, "HSE06-D3(BJ)": 4.24, "rev-vdW-DF2": 3.81, "RPBE": 2.78}, "agreement": "The slab's 3 methods with dispersion span 0.56 eV, or 13% of r²SCAN+rVV10's value."}, {"quantity": "reaction energy", "definition": "The energy of the products apart less that of the surface before the step. It's negative where the step releases energy. The surface after is the lowest of 3 relaxed forms.", "eV": {"r²SCAN+rVV10": 4.09, "HSE06-D3(BJ)": 3.92, "rev-vdW-DF2": 3.59, "RPBE": 2.57}, "agreement": "The slab's 3 methods with dispersion agree on the sign, and span 0.50 eV, or 12% of r²SCAN+rVV10's value. RPBE, without dispersion, has the same sign as r²SCAN+rVV10."}, {"quantity": "reaction energy before anything leaves, for a move to another site, with further reactions"}, {"quantity": "desorption energy of what leaves, with further reactions"}], "notes": ["A separate search over sites and conformers found no product of this equation alone that lies more than 0.05 eV below this path's."], "states": {"about": "All of these are r²SCAN+rVV10's, unless a key names another method. An atom's number is its place in the cell, and a bonded neighbour is any atom within about 1.3 times the sum of the covalent radii, which at a saddle can be a mere contact. Energies count from the surface before the step, with any arriving gas far away. An imaginary wavenumber is from DFT's curvature along a direction that the optimiser's model gave, so its size is roughly a lower limit. Stiff vibrations are the harmonic ones above 1300 cm⁻¹, of the atoms around the reacting bonds alone. A slab's gap and edges are those of the whole thin slab at its k-points, surface states and underside included, so they aren't the material's own. Where a molecule has no bound empty level, its LUMO is a state of its box. The dipole is the whole cell's, and is positive where its positive end is on top. Bader's charges are from VASP's smooth valence density, in basins that critic2 found, and in tests lay up to 0.23 e from those of our DFT code (about 6% of Si's, and 10% of H's). ", "in_order": [{"state": "the surface before the step", "is": "a minimum", "energy_eV": 0.0, "lengths_Å": {"Al131–O129": 2.24, "Al131–O141": 1.86, "Al131–O146": 1.83, "F153–Al134": 1.83, "F155–Al116": 1.99, "F155–Al140": 1.86}, "stiff_vibrations_per_cm": [3444, 3815], "bonded_neighbours_Å": {"Al116": "O101 1.84, O126 1.87, O91 1.92, O110 1.95, O125 1.95, F155 1.99", "O129": "Al111 1.88, Al140 1.96, Al134 2.07, Al119 2.11, Al131 2.24", "Al131": "F151 1.66, F153 1.78, F155 2.19, O146 1.83, O141 1.86, O129 2.24", "Al140": "O145 1.78, O146 1.84, O123 1.87, O110 1.94, O129 1.96, F155 1.86", "O141": "H156 0.98, Al131 1.86, Al136 1.97, Al111 2.10", "O146": "H154 0.96, Al131 1.83, Al140 1.84", "F153": "Al131 1.78, Al134 1.83", "F155": "Al140 1.86, Al116 1.99, Al131 2.19"}, "bader_charges_e": {"Al116": 2.52, "O129": -1.68, "Al131": 2.52, "Al134": 2.52, "Al140": 2.52, "O141": -1.55, "O146": -1.46, "F153": -0.87, "F155": -0.91}, "gap_eV": {"r²SCAN+rVV10": 4.82, "HSE06-D3(BJ)": 5.81}, "band_edges_from_the_vacuum_eV": {"r²SCAN+rVV10": {"highest_filled": -6.79, "lowest_empty": -1.97}, "HSE06-D3(BJ)": {"highest_filled": -7.62, "lowest_empty": -1.81}}, "dipole_e_Å": -0.13, "angles_deg": {"Al131–O146–Al140": 94}}, {"state": "the path's start", "is": "a minimum", "energy_eV": 0.0, "lengths_Å": {"Al131–O129": 2.24, "Al131–O141": 1.86, "Al131–O146": 1.83, "F153–Al134": 1.83, "F155–Al116": 1.99, "F155–Al140": 1.86}}, {"state": "saddle 1", "is": "a saddle", "energy_eV": 0.97, "lengths_Å": {"Al131–O129": 2.94, "Al131–O141": 1.9, "Al131–O146": 1.87, "F153–Al134": 1.79, "F155–Al116": 3.38, "F155–Al140": 3.25}, "stiff_vibrations_per_cm": [3436, 3765], "bonded_neighbours_Å": {"Al116": "O91 1.82, O101 1.85, O126 1.85, O125 1.91, O110 1.92", "O129": "Al111 1.85, Al140 1.87, Al119 1.98, Al134 2.08", "Al131": "F151 1.66, F155 1.74, F153 1.87, O146 1.87, O141 1.90", "Al140": "O146 1.80, O145 1.81, O123 1.82, O129 1.87, O110 1.96", "O141": "H156 0.98, Al131 1.90, Al136 1.93, Al111 2.13", "O146": "H154 0.97, Al140 1.80, Al131 1.87", "F153": "Al134 1.79, Al131 1.87", "F155": "Al131 1.74"}, "bader_charges_e": {"Al116": 2.5, "O129": -1.67, "Al131": 2.53, "Al134": 2.53, "Al140": 2.49, "O141": -1.55, "O146": -1.48, "F153": -0.88, "F155": -0.88}, "gap_eV": {"r²SCAN+rVV10": 4.81, "HSE06-D3(BJ)": 5.81}, "dipole_e_Å": -0.51}, {"state": "intermediate 1", "is": "a minimum", "energy_eV": 0.94, "lengths_Å": {"Al131–O129": 3.16, "Al131–O141": 1.88, "Al131–O146": 1.86, "F153–Al134": 1.78, "F155–Al116": 3.99, "F155–Al140": 3.86}}, {"state": "saddle 2", "is": "a saddle", "energy_eV": 1.0, "lengths_Å": {"Al131–O129": 3.21, "Al131–O141": 1.85, "Al131–O146": 1.92, "F153–Al134": 1.78, "F155–Al116": 4.47, "F155–Al140": 4.05}, "stiff_vibrations_per_cm": [3319, 3760], "bonded_neighbours_Å": {"Al116": "O91 1.81, O101 1.85, O126 1.86, O110 1.91, O125 1.91", "O129": "Al111 1.85, Al140 1.86, Al119 1.94, Al134 2.06", "Al131": "F151 1.68, F155 1.71, F153 1.87, O141 1.85, O146 1.92", "Al140": "O146 1.80, O145 1.82, O123 1.85, O129 1.86, O110 1.94", "O141": "H156 0.99, Al131 1.85, Al136 1.98, Al111 2.04", "O146": "H154 0.97, Al140 1.80, Al131 1.92", "F153": "Al134 1.78, Al131 1.87", "F155": "Al131 1.71"}, "bader_charges_e": {"Al116": 2.5, "O129": -1.67, "Al131": 2.53, "Al134": 2.53, "Al140": 2.5, "O141": -1.57, "O146": -1.49, "F153": -0.88, "F155": -0.87}, "gap_eV": {"r²SCAN+rVV10": 4.79, "HSE06-D3(BJ)": 5.79}, "dipole_e_Å": -0.55}, {"state": "intermediate 2", "is": "a minimum", "energy_eV": 0.0, "lengths_Å": {"Al131–O129": 3.03, "Al131–O141": 1.8, "Al131–O146": 1.96, "F153–Al134": 1.83, "F155–Al116": 5.57, "F155–Al140": 4.45}, "other_bonds_since_the_reactants": "Al136–F151 formed"}, {"state": "saddle 3", "is": "a saddle", "energy_eV": 0.58, "lengths_Å": {"Al131–O129": 3.28, "Al131–O141": 1.76, "Al131–O146": 2.91, "F153–Al134": 1.89, "F155–Al116": 5.53, "F155–Al140": 4.59}, "stiff_vibrations_per_cm": [3323, 3813], "bonded_neighbours_Å": {"Al116": "O101 1.84, O126 1.86, O91 1.87, O125 1.93, O110 1.93", "O129": "Al140 1.88, Al111 1.89, Al119 1.96, Al134 2.02", "Al131": "F155 1.63, F153 1.72, F151 1.76, O141 1.76", "Al140": "O146 1.77, O145 1.84, O110 1.86, O129 1.88, O123 1.89", "O141": "H156 0.99, Al131 1.76, Al136 2.04, Al111 2.04", "O146": "H154 0.96, Al140 1.77", "F153": "Al131 1.72, Al134 1.89", "F155": "Al131 1.63"}, "bader_charges_e": {"Al116": 2.51, "O129": -1.67, "Al131": 2.52, "Al134": 2.52, "Al140": 2.49, "O141": -1.56, "O146": -1.46, "F153": -0.87, "F155": -0.84}, "gap_eV": {"r²SCAN+rVV10": 4.75, "HSE06-D3(BJ)": 5.75}, "dipole_e_Å": -0.06, "other_bonds_since_the_reactants": "Al136–F151 formed"}, {"state": "intermediate 3", "is": "a minimum", "energy_eV": 0.48, "lengths_Å": {"Al131–O129": 3.35, "Al131–O141": 1.77, "Al131–O146": 3.4, "F153–Al134": 1.89, "F155–Al116": 5.54, "F155–Al140": 4.71}, "other_bonds_since_the_reactants": "Al116–O146 and Al136–F151 formed"}, {"state": "saddle 4", "is": "a saddle", "energy_eV": 1.95, "lengths_Å": {"Al131–O129": 3.58, "Al131–O141": 2.05, "Al131–O146": 4.58, "F153–Al134": 1.79, "F155–Al116": 7.42, "F155–Al140": 6.0}, "stiff_vibrations_per_cm": [3767, 3822], "bonded_neighbours_Å": {"Al116": "O101 1.84, O126 1.85, O125 1.96, O91 1.96, O110 1.99, O146 2.00", "O129": "Al140 1.87, Al111 1.87, Al119 2.00, Al134 2.01", "Al131": "F155 1.66, F153 1.74, F151 1.75, O124 2.03, O141 2.05", "Al140": "O146 1.80, O145 1.83, O110 1.83, O129 1.87, O123 1.90", "O141": "H156 0.96, Al136 1.93, Al131 2.05, Al111 2.26", "O146": "H154 0.96, Al140 1.80, Al116 2.00", "F153": "Al131 1.74, Al134 1.79", "F155": "Al131 1.66"}, "bader_charges_e": {"Al116": 2.52, "O129": -1.67, "Al131": 2.52, "Al134": 2.52, "Al140": 2.5, "O141": -1.5, "O146": -1.47, "F153": -0.87, "F155": -0.84}, "gap_eV": {"r²SCAN+rVV10": 4.79, "HSE06-D3(BJ)": 5.77}, "dipole_e_Å": -0.2, "other_bonds_since_the_reactants": "O124–Al131 and Al136–F151 formed"}, {"state": "intermediate 4", "is": "a minimum", "energy_eV": -0.28, "lengths_Å": {"Al131–O129": 4.18, "Al131–O141": 3.62, "Al131–O146": 5.72, "F153–Al134": 1.81, "F155–Al116": 7.25, "F155–Al140": 6.15}, "stiff_vibrations_per_cm": [3753, 3834], "bonded_neighbours_Å": {"Al116": "O101 1.83, O126 1.86, O91 1.95, O125 1.96, O146 1.98, O110 2.00", "O129": "Al140 1.86, Al134 1.93, Al111 1.93, Al119 1.97", "Al131": "F155 1.66, F153 1.81, F151 1.81, O150 1.86, O144 1.96", "Al140": "O146 1.78, O110 1.84, O145 1.85, O129 1.86, O123 1.90", "O141": "H156 0.97, Al136 1.84, Al111 1.89", "O146": "H154 0.96, Al140 1.78, Al116 1.98", "F153": "Al134 1.81, Al131 1.81", "F155": "Al131 1.66"}, "bader_charges_e": {"Al116": 2.52, "O129": -1.67, "Al131": 2.53, "Al134": 2.52, "Al140": 2.5, "O141": -1.5, "O146": -1.45, "F153": -0.87, "F155": -0.85}, "gap_eV": {"r²SCAN+rVV10": 4.8, "HSE06-D3(BJ)": 5.8}, "dipole_e_Å": -0.34, "other_bonds_since_the_reactants": "Al116–O146, Al131–O144, Al131–O150 and Al136–F151 formed"}, {"state": "saddle 5", "is": "a saddle", "energy_eV": 0.7, "lengths_Å": {"Al131–O129": 4.32, "Al131–O141": 3.8, "Al131–O146": 5.93, "F153–Al134": 2.85, "F155–Al116": 6.81, "F155–Al140": 5.33}, "stiff_vibrations_per_cm": [3763, 3833], "bonded_neighbours_Å": {"Al116": "O101 1.83, O126 1.86, O91 1.94, O125 1.95, O146 1.99, O110 2.01", "O129": "Al140 1.87, Al134 1.89, Al111 1.94, Al119 2.01", "Al131": "F153 1.67, F151 1.87, F155 1.89, O150 1.83, O144 1.90", "Al140": "O146 1.78, O110 1.83, O145 1.85, O129 1.87, O123 1.89", "O141": "H156 0.96, Al136 1.85, Al111 1.90", "O146": "H154 0.96, Al140 1.78, Al116 1.99", "F153": "Al131 1.67", "F155": "Al131 1.89, Al139 1.89"}, "bader_charges_e": {"Al116": 2.52, "O129": -1.67, "Al131": 2.53, "Al134": 2.5, "Al140": 2.5, "O141": -1.49, "O146": -1.45, "F153": -0.85, "F155": -0.88}, "gap_eV": {"r²SCAN+rVV10": 4.75, "HSE06-D3(BJ)": 5.75}, "dipole_e_Å": -0.1, "other_bonds_since_the_reactants": "Al131–O144, Al131–O150, Al136–F151 and Al139–F155 formed"}, {"state": "the path's end", "is": "a minimum", "energy_eV": 0.42, "lengths_Å": {"Al131–O129": 4.69, "Al131–O141": 4.1, "Al131–O146": 6.22, "F153–Al134": 4.34, "F155–Al116": 6.75, "F155–Al140": 5.15}, "stiff_vibrations_per_cm": [3772, 3832], "bonded_neighbours_Å": {"Al116": "O101 1.83, O126 1.86, O91 1.94, O125 1.96, O146 1.98, O110 2.01", "O129": "Al140 1.87, Al134 1.91, Al111 1.94, Al119 1.98", "Al131": "F153 1.65, F151 1.87, F155 2.04, O144 1.80, O150 1.82", "Al140": "O146 1.79, O110 1.83, O145 1.84, O129 1.87, O123 1.89", "O141": "H156 0.96, Al136 1.84, Al111 1.90", "O146": "H154 0.96, Al140 1.79, Al116 1.98", "F153": "Al131 1.65", "F155": "Al139 1.75, Al131 2.04"}, "bader_charges_e": {"Al116": 2.52, "O129": -1.67, "Al131": 2.52, "Al134": 2.49, "Al140": 2.5, "O141": -1.5, "O146": -1.45, "F153": -0.84, "F155": -0.87}, "gap_eV": {"r²SCAN+rVV10": 4.81, "HSE06-D3(BJ)": 5.81}, "dipole_e_Å": -0.46, "other_bonds_since_the_reactants": "Al116–O146, Al131–O144, Al131–O150, Al136–F151 and Al139–F155 formed, and Al114–O144 parted"}, {"state": "the surface after the step", "is": "a minimum", "stiff_vibrations_per_cm": [3546, 3669], "bonded_neighbours_Å": {"Al116": "O101 1.84, O126 1.86, O125 1.95, O91 1.96, O110 1.99, O146 1.99", "O129": "Al140 1.90, Al111 1.90, Al134 1.97, Al119 2.00", "Al140": "O146 1.78, O145 1.82, O110 1.84, O123 1.90, O129 1.90", "O141": "H156 0.98, Al136 1.88, Al111 1.99", "O146": "H154 0.97, Al140 1.78, Al116 1.99"}, "bader_charges_e": {"Al116": 2.52, "O129": -1.68, "Al134": 2.5, "Al140": 2.5, "O141": -1.5, "O146": -1.51}, "gap_eV": {"r²SCAN+rVV10": 4.7, "HSE06-D3(BJ)": 5.69}, "band_edges_from_the_vacuum_eV": {"r²SCAN+rVV10": {"highest_filled": -6.29, "lowest_empty": -1.58}, "HSE06-D3(BJ)": {"highest_filled": -7.09, "lowest_empty": -1.4}}, "dipole_e_Å": 0.21, "other_bonds_since_the_reactants": "Al116–O146 formed"}, {"state": "the leaving gas", "is": "a molecule of AlF₃", "bonded_neighbours_Å": {"Al131": "F151 1.63, F155 1.63, F153 1.63", "F153": "Al131 1.63", "F155": "Al131 1.63"}, "bader_charges_e": {"Al131": 2.5, "F153": -0.83, "F155": -0.83}, "homo_lumo_gap_eV": {"r²SCAN+rVV10": 8.14, "HSE06-D3(BJ)": 9.31}}]}, "structures": {"about": "Positions in Å of the reacting groups and the atoms that hold them, with the vacuum along +z. The minima and saddles are r²SCAN+rVV10's. The slab is periodic in its plane, so two bonded atoms may be printed a cell apart."}, "notes_on_the_results": {"doubts": ["By the path's end, Al131–O144, Al131–O150 and Al139–F155 formed, and Al131–F155 parted too. The equation doesn't show that, and the energies include it."]}, "run_times": ["search for the lowest product with the learned potential PET-MAD and D3(BJ), 4 runs (152 to 156 atoms): 395 to 702 s each on 16 vCPUs (AMD EPYC, Intel Xeon).", "r²SCAN+rVV10 relaxation in VASP, with the learned potential PET-MAD choosing the steps, 13 runs (150 to 156 atoms): 236 to 1,385 s each on 32 vCPUs (AMD EPYC, Intel Xeon).", "r²SCAN+rVV10 single point in VASP, after a rough start in RPBE, 25 runs (150 to 156 atoms): 216 to 391 s each on 32 vCPUs (AMD EPYC, Intel Xeon).", "r²SCAN+rVV10 relaxation of a molecule in VASP, with the learned potential PET-MAD choosing the steps, 3 runs (2 to 4 atoms): 112 to 132 s each on 8 vCPUs (AMD EPYC).", "r²SCAN+rVV10 single point of a molecule in VASP, after a rough start in RPBE, 3 runs (2 to 4 atoms): 94 to 121 s each on 8 vCPUs (AMD EPYC).", "relaxations with the learned potential PET-MAD and D3(BJ) (156 atoms): 236 s on 8 vCPUs (Intel Xeon).", "search for the step's paths with the learned potential PET-MAD and D3(BJ) (156 atoms): 3,870 s on 16 vCPUs (Intel Xeon).", "starts for a second search with the learned potential PET-MAD and D3(BJ) (156 atoms): 286 s on 8 vCPUs (Intel Xeon).", "searches for saddles and their ends with a learned potential, and not DFT (156 atoms): 149 s on one shared H100.", "r²SCAN+rVV10 search for saddles and their ends in VASP, with the learned potential PET-MAD choosing the steps (156 atoms): 21,362 s on 32 vCPUs (Intel Xeon).", "first guesses at the step's saddles with the learned potential PET-MAD and D3(BJ) (156 atoms): 461 s on 16 vCPUs (AMD EPYC).", "relaxations with a learned potential, and not DFT (152 atoms): 18 s on one shared H100.", "checks of the proposed structures with the learned potential PET-MAD and D3(BJ) (156 atoms): 80 s on 8 vCPUs (AMD EPYC).", "rev-vdW-DF2 single point of a molecule in VASP, after a rough start in RPBE (4 atoms): 35 s on 8 vCPUs (AMD EPYC).", "RPBE single point of a molecule in VASP, after a rough start in RPBE (4 atoms): 22 s on 8 vCPUs (AMD EPYC).", "HSE06-D3(BJ) single point of a molecule in VASP, after a rough start in RPBE (4 atoms): 32 s on 8 vCPUs (AMD EPYC).", "rev-vdW-DF2 single point in VASP, after a rough start in RPBE, 9 runs (152 to 156 atoms): 222 to 331 s each on 16 vCPUs (AMD EPYC, Intel Xeon).", "RPBE single point in VASP, after a rough start in RPBE, 9 runs (152 to 156 atoms): 176 to 272 s each on 16 vCPUs (AMD EPYC, Intel Xeon).", "HSE06-D3(BJ) single point in VASP, after a rough start in RPBE, 9 runs (152 to 156 atoms): 491 to 961 s each on 32 vCPUs (AMD EPYC, Intel Xeon).", "r²SCAN+rVV10 force constants by finite differences in VASP, 9 runs (152 to 156 atoms): 3,689 to 6,697 s each on 32 vCPUs (AMD EPYC, Intel Xeon).", "r²SCAN+rVV10 force constants by finite differences in VASP (4 atoms): 353 s on 8 vCPUs (AMD EPYC)."]}